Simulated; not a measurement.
{"property": "binding energies and charge levels of a defect pair", "host": "silicon", "formula": "Si", "space_group": "Fd-3m", "defect": "As on a site of Si next to Se on a site of Si", "symbol": "As_Si–Se_Si", "method": "The defects' values and the gaps are calculated by DFT, and not measured. The main ones are the hybrid HSE06's, with r²SCAN's beside them where those were obtained. The program is the DFT code, a plane-wave PAW code, at 420 eV, with one mean-value k-point in each supercell. In every functional the cell is held at r²SCAN's lattice, and the host's sites and the distances between them are r²SCAN's. At each charge r²SCAN relaxed many starts in the small cell (sites, bonds made or broken, spins and random moves), and the best of those in the main cell. HSE06 then relaxed the best few at the charges that might be stable, with further starts where a carrier might settle on one atom. In the main cell the lowest states' energies add r²SCAN's change from that k-point to a 2×2×2 mesh. Charged cells have Kumagai and Oba's correction (Phys. Rev. B 89, 195205), by our own code, with the static permittivity. Band edges are the perfect crystal's in the same functional, a hybrid's from a coarse mesh plus r²SCAN's change to a fine one, and they aren't shifted to the measured gap. As a check of the size, r²SCAN's lowest structures were relaxed again in the large cell. There is no spin–orbit coupling, dispersion term or vibrational energy. Each run's spin is collinear and fixed. Open shells with no net spin were tried only on dangling bonds in a covalent crystal, or where some moments had turned over by themselves. Holes on separate anions were mostly tried only with parallel spins, so their net spin is undecided.", "known_error": "Against 60 measured levels of pairs, most of them in Si and none a deep one in an oxide, this method's HSE06 missed by 0.09 eV on average and by at most 0.42, so close levels or spins may be in the wrong order, and 14 of the 60 came out metastable or at or beyond a band's edge. Against 18 measured binding energies HSE06 missed by 0.21 eV on average and by at most 0.74, nearly always binding too strongly. Other functionals' values weren't checked against measurements. Levels in wide-gap oxides and nitrides are probably less sure, since they move with the share of exact exchange. The large cell moved about 95% of r²SCAN's levels and bindings by 0.09 eV or less, though it tends to move a layered host's further. Searching 61 defects again, with three times the random moves, found a lower state in HSE06 for 5 of them, by 0.2 to 0.5 eV, and at 7 of 183 stable charges.", "definitions": "The two parts are nearest neighbours of their kinds of site, and an interstitial lies beside its partner or on an atom beside it. A binding energy is the separate parts' energy less the pair's, so it's positive where they attract. At a fixed charge the parts share it in the cheapest way that their counted states allow, which may leave a hole (h⁺) or an electron (e⁻) to the crystal. At a given Fermi level each has its own stable charge, and electrons come and go at that level. A neutral defect is the lowest of its neutral state and its charged ones with their carriers given to the crystal, at the band's edge or self-trapped. Each charge has the lowest sites, shape and spin that were found for it, so a level may join states on unlike sites. Levels are thermodynamic. Stable charges, structures and unlabelled values are HSE06's. A level at or just beyond an edge is of a localised state, and may lie inside the real gap, above all where HSE06's is too narrow. Another functional's values are for the same charges, from its own valence band, and may lie outside its own gap. They're left out where no such state was obtained in it, or its lowest isn't counted. A state isn't counted if a carrier has over 30% of its weight spread on the far half of the atoms, so shallow, hydrogen-like levels are missing, and such a donor or acceptor shows as charged across the gap. Nor is one in which the host breaks down at an extreme charge, by joining its anions with more holes than the parts bring or by further atoms leaving their sites, though most that have a milder charge's shape do count, as do most pairs with v_O at +2. Such states weren't searched in full. A state's energy is its cell's less the perfect cell's, with its electrons exchanged at the valence band's top and no reservoir for its atoms. Its nearest atoms are in Å from its middle. An atom's moment is the spin in its share of the cell, which can be a neighbour's dangling bond's. A small v is a vacancy.", "notes_with_values_in_HSE06_unless_they_name_another_method": [], "band_gap_eV": {"HSE06": 1.14, "r2SCAN": 0.77}, "binding_energies": {"at_fixed_charge": [{"reaction": "As_Si(+1) + Se_Si(0) → As_Si–Se_Si(+1)", "binding_eV": {"HSE06": 0.77, "r2SCAN": 0.6, "r2SCAN_in_the_large_cell": 0.59}}, {"reaction": "As_Si(+1) + Se_Si(0) + e⁻ → As_Si–Se_Si(0)", "binding_eV": {"HSE06": 0.92}}], "by_fermi_level_in_HSE06": [{"fermi_level": "the valence band's top", "reaction": "As_Si(+1) + Se_Si(+2) + 2 e⁻ → As_Si–Se_Si(+1)", "binding_eV": {"HSE06": -0.67}}, {"fermi_level": "mid-gap", "reaction": "As_Si(+1) + Se_Si(+1) + e⁻ → As_Si–Se_Si(+1)", "binding_eV": {"HSE06": 0.44}}, {"fermi_level": "the conduction band's bottom", "reaction": "As_Si(+1) + Se_Si(0) + e⁻ → As_Si–Se_Si(0)", "binding_eV": {"HSE06": 0.92}}], "between_neutral_defects_in_HSE06": {"binding_eV": {"HSE06": 0.92}, "with_their_carriers_in_the_crystal": ["As_Si(+1)"]}}, "stable_charges_in_HSE06": [1, 0], "charge_transition_levels": [{"transition": "(+1/0)", "above_valence_band_eV": {"HSE06": 0.99, "r2SCAN": 0.65, "r2SCAN_in_the_large_cell": 0.62}, "below_conduction_band_in_HSE06_eV": 0.15}], "levels_at_or_just_beyond_an_edge_in_HSE06": [{"transition": "(+2/+1)", "above_valence_band_eV": {"HSE06": -0.04, "r2SCAN": -0.21, "r2SCAN_in_the_large_cell": -0.19}, "below_conduction_band_in_HSE06_eV": 1.19}], "parts_alone": {"As_Si": {"stable_charges_in_HSE06": [1], "charge_transition_levels": []}, "Se_Si": {"stable_charges_in_HSE06": [2, 1, 0], "charge_transition_levels": [{"transition": "(+2/+1)", "above_valence_band_eV": {"HSE06": 0.54, "r2SCAN": 0.22, "r2SCAN_in_the_large_cell": 0.22}, "below_conduction_band_in_HSE06_eV": 0.61}, {"transition": "(+1/0)", "above_valence_band_eV": {"HSE06": 0.9, "r2SCAN": 0.58, "r2SCAN_in_the_large_cell": 0.57}, "below_conduction_band_in_HSE06_eV": 0.24}]}}, "states": [{"method": "HSE06, with r²SCAN's change to the finer mesh in its energy", "charge": 3, "stable_for_fermi_levels_eV": null, "net_spin_μB": 0, "structure": "One As lies on a 4-fold site of Si, with 3 Si at 2.42 Å and 1 Se at 2.59 Å. One Se lies on a 4-fold site of Si, with 3 Si at 2.51 to 2.52 Å and 1 As at 2.59 Å. Those two atoms are 2.59 Å apart.", "energy_eV": {"HSE06": -9054.123}, "of_which_Kumagai_Oba_correction_eV": 1.059}, {"method": "HSE06, with r²SCAN's change to the finer mesh in its energy", "charge": 2, "stable_for_fermi_levels_eV": null, "net_spin_μB": 1, "structure": "One As lies 0.37 Å from a 4-fold site of Si, with 3 Si at 2.37 Å and 1 Se at 2.94 Å. One Se lies on a 4-fold site of Si, with 3 Si at 2.43 Å and 1 As at 2.94 Å. Those two atoms are 2.94 Å apart. Its largest moments, in μB, are 0.48 on As and 0.13 on Se.", "energy_eV": {"HSE06": -9054.707}, "of_which_Kumagai_Oba_correction_eV": 0.505}, {"method": "HSE06, with r²SCAN's change to the finer mesh in its energy", "charge": 1, "stable_for_fermi_levels_eV": [0.0, 0.99], "net_spin_μB": 0, "structure": "One As lies on a 4-fold site of Si, with 3 Si at 2.37 to 2.38 Å. One Se lies 0.86 Å from a 4-fold site of Si, with 3 Si at 2.38 to 2.39 Å. Those two atoms are 3.21 Å apart.", "energy_eV": {"HSE06": -9054.749}, "of_which_Kumagai_Oba_correction_eV": 0.15, "nearest_atoms": ["As -0.92 0.93 0.92", "Se 0.92 -0.93 -0.92", "Si 0.37 2.34 2.34", "Si -2.34 2.34 -0.37", "Si -2.33 -0.37 2.33", "Si 1.93 -1.93 0.99", "Si -0.99 -1.93 -1.93", "Si 1.93 0.99 -1.93", "Si 0.45 -3.23 -3.23", "Si 3.23 -3.23 -0.45", "Si 3.23 -0.45 -3.23"]}, {"method": "HSE06, with r²SCAN's change to the finer mesh in its energy", "charge": 0, "stable_for_fermi_levels_eV": [0.99, 1.14], "net_spin_μB": 1, "structure": "One Se lies 0.84 Å from a 4-fold site of Si, with 3 Si at 2.41 Å. One As lies on a 4-fold site of Si, with 3 Si at 2.37 Å. Those two atoms are 3.19 Å apart. Its largest moments, in μB, are 0.11 on Si, 0.11 on Si and 0.11 on Si.", "energy_eV": {"HSE06": -9053.759}, "of_which_Kumagai_Oba_correction_eV": 0, "nearest_atoms": ["Se 0.92 0.92 -0.92", "As -0.92 -0.92 0.92", "Si -2.33 0.38 2.33", "Si 0.38 -2.33 2.33", "Si -2.33 -2.33 -0.38", "Si 1.95 -1.00 -1.94", "Si 1.95 1.94 1.01", "Si -1.01 1.95 -1.95"]}, {"method": "HSE06, with r²SCAN's change to the finer mesh in its energy", "charge": -1, "stable_for_fermi_levels_eV": null, "net_spin_μB": 0, "structure": "One Se lies 0.79 Å from a 4-fold site of Si, with 3 Si at 2.41 to 2.44 Å. One As lies on a 4-fold site of Si, with 3 Si at 2.37 to 2.38 Å. Those two atoms are 3.14 Å apart.", "energy_eV": {"HSE06": -9052.474}, "of_which_Kumagai_Oba_correction_eV": 0.025}], "search": {"charges_tried": [-3, -2, -1, 0, 1, 2, 3, 4, 5], "r2SCAN_relaxations_in_the_small_cell": 292, "r2SCAN_relaxations_in_the_main_cell": 23, "HSE06_relaxations": 7}, "host_crystal": {"lattice": "relaxed in r²SCAN", "primitive_cell_Å": ["0.0000 2.7221 -2.7221", "-2.7221 -2.7221 0.0000", "0.0000 2.7221 2.7221"], "atoms_Å": ["Si -2.0415 0.6805 -2.0416", "Si -0.6805 2.0416 2.0416"], "static_permittivity_in_r2SCAN_xx_yy_zz": [11.7, 11.7, 11.7], "supercells": {"small": {"atoms": 64, "nearest_image_Å": 10.9}, "main": {"atoms": 216, "nearest_image_Å": 16.3, "matrix": [[-3, -6, -3], [-3, 0, 3], [-3, 0, -3]], "k_point": [0.23, -0.23, -0.25]}, "large": {"atoms": 512, "nearest_image_Å": 21.8}}}, "run_times": ["search of many r²SCAN relaxations, four at a time, in the small cell, 13 runs (64 atoms): 323 to 764 s each on 16 vCPUs (AMD EPYC).", "r²SCAN relaxation, in the main cell, 27 runs: 70 to 481 s each on 8 vCPUs (AMD EPYC, Intel Xeon).", "HSE06 band edges, in the primitive cell (2 atoms): 7 s on 32 vCPUs (AMD EPYC).", "r²SCAN band edges, in the primitive cell, 2 runs (2 atoms): 6 to 14 s each on 32 vCPUs (AMD EPYC).", "HSE06 relaxation, in the main cell, 8 runs: 7 to 17 s each on one H100.", "r²SCAN single point, in the main cell on 2×2×2 k-points, 17 runs: 87 to 588 s each on 16 vCPUs (AMD EPYC, Intel Xeon).", "r²SCAN single point, in the main cell, 5 runs: 85 to 171 s each on 8 vCPUs (AMD EPYC).", "r²SCAN relaxation, in the large cell: 113 s on 32 vCPUs (AMD EPYC).", "r²SCAN relaxation, in the large cell, 5 runs: 10 to 18 s each on one H100."]}